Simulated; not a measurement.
{"formula": "Y2Te4O11", "space_group": "C2/c", "property": "Seebeck coefficient against doping and temperature", "of": {"carriers": "electrons"}, "method": {"name": "Boltzmann equation at a constant relaxation time, on r²SCAN's bands with spin–orbit coupling", "program": "The DFT code and BoltzTraP2 26.3.1", "known_error": "In our only tests with gaps over 1 eV in r²SCAN, on three oxides and TiCoSb, whose gaps reach 2.2 eV, it fell short of all 14 measured coefficients, typically by a third. Our checks add no k-points between the lines that a note describes, so a value can occasionally be off by several times what they show, above all where many bands cross near an edge, as in a supercell."}, "notes": ["Each mass is that of one parabolic band with as many electrons and the same conductivity or Seebeck coefficient.", "The values without an axis are for grains of all orientations side by side. In so low a symmetry the axes are the conductivity's principal ones, which are found anew at each doping and temperature.", "While one sign of carrier conducts, the coefficient depends on how the relaxation time changes with energy, and not on its length. The second set of values has scattering in proportion to the density of states, which in doped crystals missed measurements by more, nearly always falling short, and sometimes had the wrong sign.", "Doping only moves the Fermi level in the static crystal's bands, which is crude at 10²¹ per cm³. Phonon drag and polarons are left out, and whether the crystal can be so doped or so heated isn't calculated.", "The remaining notes are on the crystal's structure and ground state.", "The gap in r²SCAN is typically 20 to 30% too narrow, by our tests."], "caution": "Some of these results are doubtful; see the notes after them.", "values": {"net_doping_per_cm3": [1e+18, 1e+19, 1e+20, 1e+21], "seebeck_coefficient_microvolt_per_K": {"300 K": [-683, -485, -290, -108], "600 K": [-752, -554, -356, -161], "900 K": [-785, -587, -388, -191]}, "seebeck_coefficient_with_scattering_by_density_of_states_microvolt_per_K": {"300 K": [-619, -422, -233, -96], "600 K": [-723, -524, -328, -144], "900 K": [-764, -566, -368, -174]}, "seebeck_coefficient_by_axis_microvolt_per_K": {"best conducting": {"300 K": [-657, -459, -263, -140], "600 K": [-780, -582, -383, -181], "900 K": [-802, -604, -405, -203]}, "second": {"300 K": [-729, -531, -335, -73], "600 K": [-722, -523, -325, -131], "900 K": [-761, -562, -364, -169]}, "third": {"300 K": [-662, -464, -270, -95], "600 K": [-741, -543, -346, -156], "900 K": [-781, -583, -385, -190]}}, "conductivity_over_relaxation_time_1e18_per_ohm_m_s": {"300 K": [0.01, 0.1, 0.98, 7.9], "600 K": [0.0074, 0.074, 0.73, 6.5], "900 K": [0.0061, 0.061, 0.6, 5.5]}, "conductivity_over_relaxation_time_by_axis_1e18_per_ohm_m_s": {"best conducting": {"300 K": [0.015, 0.15, 1.4, 11], "600 K": [0.01, 0.1, 1.0, 10], "900 K": [0.0095, 0.095, 0.95, 9.2]}, "second": {"300 K": [0.01, 0.1, 1.1, 9.4], "600 K": [0.0087, 0.086, 0.84, 6.6], "900 K": [0.0062, 0.062, 0.61, 5.2]}, "third": {"300 K": [0.0049, 0.048, 0.46, 3.2], "600 K": [0.0032, 0.032, 0.31, 2.6], "900 K": [0.0025, 0.025, 0.25, 2.2]}}, "fermi_level_above_the_conduction_band_bottom_eV": {"300 K": [-0.14, -0.08, -0.02, 0.06], "600 K": [-0.34, -0.23, -0.1, 0.03], "900 K": [-0.56, -0.38, -0.2, -0.01]}, "conductivity_mass_in_electron_masses": {"300 K": [2.8, 2.8, 2.9, 3.6], "600 K": [3.8, 3.8, 3.8, 4.3], "900 K": [4.6, 4.6, 4.7, 5.1]}, "seebeck_mass_in_electron_masses": {"300 K": [4.3, 4.3, 4.4, 3.9], "600 K": [3.7, 3.7, 3.7, 3.4], "900 K": [3.2, 3.2, 3.2, 3.0]}, "highest_power_factor_over_relaxation_time_1e10_W_per_m_K2_s": {"300 K": 11, "600 K": 17, "900 K": 20}, "doping_at_that_power_factor_per_cm3": {"300 K": 4e+20, "600 K": 8e+20, "900 K": 1e+21}, "seebeck_coefficient_at_that_power_factor_microvolt_per_K": {"300 K": -172, "600 K": -183, "900 K": -191}, "gap_of_these_bands_eV": 3.79}, "structure": {"cell": {"a": 12.41, "b": 5.129, "c": 16.137, "beta": 105.62}, "sites": [["Y", "8f", 0.1188, 0.2487, 0.0367], ["Te", "8f", 0.121, 0.2206, 0.6985], ["Te", "8f", 0.1287, 0.2194, 0.3744], ["O", "4e", 0, 0.652, 0.25], ["O", "8f", 0.0242, 0.0813, 0.5959], ["O", "8f", 0.0707, 0.3906, 0.4553], ["O", "8f", 0.1464, 0.4444, 0.1671], ["O", "8f", 0.2075, 0.0448, 0.9465], ["O", "8f", 0.2468, 0.0642, 0.6263]], "relaxed_in": "r²SCAN", "starting_structure": "a calculated one from the Materials Project"}, "ground_state": {"method": "r²SCAN", "program": "dft", "energy_above_hull_meV_per_atom": 0, "magnetic_order": "none"}, "notes_on_the_results": {"notes": ["The bands have a gap of 3.79 eV, against a gap of 3.82 eV without spin–orbit coupling.", "The sums count the calculated bands' states within 1.2 eV of the band edges, with BoltzTraP2's limit on the Fermi function's argument (fd._FD_XMAX) set to 60. For the second set, our script finds the mean squared velocity at each energy in bins of 0.005 meV, on up to eight randomly shifted k-meshes.", "BoltzTraP2 interpolated the bands from 877 k-points that symmetry leaves distinct, and misses further points near the edges by about 1 meV. The crystal's lattice planes lie up to 15.5 Å apart, so each k-point near a band edge was put on a line of 16 across the zone, at right angles to those planes. As a check, the sums were repeated with lines of half as many, and with a Fourier series that is smoother from one line to the next, each time with other random shifts. That changes the given tables of Seebeck coefficients and conductivities by 2% or less, with a coefficient's size taken as at least 86 μV/K and at most 500.", "The highest power factor is sought among the dopings of 10¹⁷ to 10²¹ per cm³ that give the coefficient the carriers' own sign, and leave the Fermi level within 0.5 eV of the gap. At 900 K it is still rising at one of those limits."]}, "run_times": {"this_property": ["r²SCAN+SOC single point with band energies, 4 runs (34 atoms, 25 k-points): from 19 s (bands at 21 k-points) to 2.8 min (bands at 79 k-points) on 16 vCPUs, summing to 6.1 min.", "r²SCAN+SOC single point with band energies, 6 runs (34 atoms, 25 k-points): from 2.0 min (bands at 119 k-points) to 9.8 min (bands at 118 k-points) on 16 vCPUs (Intel Xeon), summing to 34 min.", "BoltzTraP2, band interpolation and Boltzmann transport, 3 runs (34 atoms, 23 bands): from 24 s (446 irreducible k-points) to 47 s (877 irreducible k-points) on 4 vCPUs, summing to 1.9 min.", "Together these used 11 vCPU-hours."]}}